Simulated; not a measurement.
{"formula": "C9H13ClCuN2O3", "space_group": "P2_1", "property": "effective masses", "method": {"name": "r²SCAN+rVV10 without spin–orbit coupling or phonons, as the bare bands' conductivity masses, averaged over each edge's carriers at 300 K", "program": "The DFT code and BoltzTraP2 26.3.1"}, "notes": ["A carrier's mass is the harmonic mean over directions.", "The distance to the next band is the least at one k-point, among the states within 0.1 eV of the edge.", "A density-of-states mass is that of one band with both spins which would hold as many carriers.", "The moments are held in their order, which a real crystal may have lost at 300 K. Another order, even of nearly the same energy, can halve or double a heavy mass.", "Values are capped at 50 mₑ. A heavier mass is only rough, and the interpolation's noise can make it far too light.", "Coordinates of k are in the reciprocal axes of the conventional cell.", "The remaining notes are on the crystal's structure and ground state.", "r²SCAN binds monovalent Cu in oxides too weakly against divalent Cu and the metal, by about 0.1 eV for each Cu atom in our test against measurement. So it makes Cu₂O unstable against CuO and Cu, though the real one is stable. r²SCAN binds monovalent Cu in halides too weakly against divalent Cu and the metal, by 0.3 to 0.5 eV for each Cu atom in our tests against measurement. So it makes the real CuCl, CuBr and CuI unstable, and halides with less Cu too stable.", "Without a U, the gap in r²SCAN+rVV10 of a compound with moments on an open d shell can be several times too narrow.", "r²SCAN+rVV10 can choose the wrong magnetic order, or give one to a crystal that really has none."], "caution": "Some of these results are doubtful; see the notes after them.", "values": {"electron_mass_mₑ": 8.5, "electron_masses_by_direction_mₑ": {"along [10−1]": 2.9, "along b": "over 50", "at 27° from the normal to the bc plane": "over 50"}, "electron_density_of_states_mass_mₑ": 9.8, "effective_density_of_conduction_states_at_300_K_per_cm3": 7.7e+20, "conduction_bottom_at": "zone-boundary point k = (0.5, 0, 0)", "distance_to_the_next_conduction_band_of_its_spin_eV": 0.0, "distance_to_the_conduction_bottom_of_the_other_spin_eV": 1.29, "hole_mass_mₑ": 5.9, "hole_masses_by_direction_mₑ": {"along [10−1]": 2.0, "along b": "over 50", "at 28° from the normal to the bc plane": "over 50"}, "hole_density_of_states_mass_mₑ": 9.3, "effective_density_of_valence_states_at_300_K_per_cm3": 7.1e+20, "valence_top_at": "Γ", "distance_to_the_next_valence_band_of_its_spin_eV": 0.0, "distance_to_the_valence_top_of_the_other_spin_eV": 0.26}, "structure": {"cell": {"a": 3.914, "b": 19.2, "c": 7.167, "beta": 92.82}, "sites": [["N", "2a", 0.0045, 0, 0.2628], ["N", "2a", 0.2064, 0.1255, 0.214], ["H", "2a", -0.0406, 0.7908, 0.1598], ["H", "2a", 0.0712, 0.6612, 0.3617], ["H", "2a", 0.0871, 0.0247, 0.5496], ["H", "2a", 0.1349, 0.2804, 0.5482], ["H", "2a", 0.0877, 0.8953, 0.5616], ["H", "2a", 0.241, 0.3936, 1.009], ["H", "2a", 0.2319, 0.8046, 0.9755], ["H", "2a", 0.322, 0.5445, 0.5431], ["H", "2a", 0.2443, 0.9283, 0.8439], ["H", "2a", 0.3701, 0.8279, 0.2087], ["H", "2a", 0.3888, 0.2959, 0.2419], ["H", "2a", 0.4289, 0.1916, 0.0302], ["H", "2a", 0.4773, 0.9073, 0.5646], ["Cu", "2a", 0.2303, 0.0408, 0.0601], ["C", "2a", -0.0003, 0.8977, 0.0747], ["C", "2a", 0.0522, 0.5435, 0.5776], ["C", "2a", 0.0394, 0.1709, 0.505], ["C", "2a", 0.0833, 0.4343, 0.7444], ["C", "2a", 0.0665, 0.116, 0.3801], ["C", "2a", 0.153, 0.2363, 0.4551], ["C", "2a", 0.1524, 0.8258, 0.1076], ["C", "2a", 0.2929, 0.2455, 0.2821], ["C", "2a", 0.3171, 0.1887, 0.1654], ["O", "2a", 0.2243, 0.4002, 0.6178], ["O", "2a", 0.2281, 0.942, 0.9788], ["O", "2a", 0.2923, 0.8958, 0.6465], ["Cl", "2a", 0.4034, 0.5741, 0.1502]], "relaxed_in": "r²SCAN+rVV10", "starting_structure": "a measured one from the Crystallography Open Database"}, "ground_state": {"method": "r²SCAN+rVV10", "program": "dft", "energy_above_hull_meV_per_atom": 185, "magnetic_order": "ferromagnetic", "kind_of_order_is_decided_in_this_method": false}, "notes_on_the_results": {"notes": ["Electrons, whose edge lies at the zone-boundary point k = (0.5, 0, 0): 2.89 mₑ along [10−1], 290 along b and 390 at 27° from the normal to the bc plane, with a harmonic mean of 8.51. Their density-of-states mass, that of one band with both spins which would hold as many carriers as all their valleys do, is 9.81 mₑ. At the edge's own wavevector, the next band of its spin lies 0.01 eV higher. Among the states within 0.1 eV of the edge, that vertical distance falls to zero. The other spin's edge lies about 1.29 eV higher.", "Holes, whose edge lies at Γ: 2.03 mₑ along [10−1], 65 along b and 340 at 28° from the normal to the bc plane, with a harmonic mean of 5.86. Their density-of-states mass, that of one band with both spins which would hold as many carriers as all their valleys do, is 9.25 mₑ. At the edge's own wavevector, the next band of its spin lies 0.03 eV lower. Among the states within 0.1 eV of the edge, that vertical distance falls to zero. The other spin's edge lies about 0.26 eV lower.", "The gap of these bands, 1.67 eV, is well under HSE06's, 3.86, but HSE06 can overstate the gaps of such compounds, so either may be the nearer.", "The remaining notes are on the crystal's structure and ground state.", "Its volume ends 5% smaller than in the measured structure from which it began. The calculation leaves out thermal and zero-point expansion.", "The magnetic order is undecided, since the lowest states are too close to rank with confidence.", "The gap depends on the order: in r²SCAN+rVV10 and on the same k-points, another state, with opposed spins and no net moment, has a gap that is 0.12 eV wider."], "on_the_method": {"known_error": "We have no test on magnets or on crystals of molecules or on bands as narrow as its electrons' and holes', whose masses depend strongly on the functional, and whose real carriers often hop as small polarons."}}, "run_times": {"this_property": ["r²SCAN+rVV10 single point with band energies, 5 runs (58 atoms, 72 k-points, spin-polarised): from 45 s (bands at 2 k-points) to 9.2 min (bands at 320 k-points) on 16 vCPUs, summing to 18 min.", "BoltzTraP2, band interpolation and Boltzmann transport (58 atoms, 6 bands, 241 irreducible k-points): 3 s on 4 vCPUs (AMD EPYC).", "Together these used 4.9 vCPU-hours."]}}